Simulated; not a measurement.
{"formula": "SrGe2F6", "space_group": "C2/c", "property": "band gap", "method": {"name": "HSE06, without phonons or spin–orbit coupling, but for the values that name the coupling", "program": "dft"}, "notes": ["HSE06's band edges were sought on its k-mesh, at points where the ground state's bands lie at or near their edges, and where its own levels pointed to a narrower gap. So a place that symmetry doesn't fix is usually taken from those bands, and is only rough.", "Coordinates of k are in the reciprocal axes of the conventional cell."], "structure": {"cell": {"a": 10.221, "b": 11.453, "c": 7.892, "beta": 132.78}, "sites": [["Sr", "4e", 0, 0.0772, 0.25], ["Ge", "8f", 0.1314, 0.3818, 0.1392], ["F", "8f", 0.1193, 0.0897, 0.6774], ["F", "8f", 0.1726, 0.2333, 0.259], ["F", "8f", 0.1812, 0.4427, 0.3958]], "relaxed_in": "r²SCAN", "starting_structure": "a calculated one from the Alexandria database"}, "values": {"band_gap_eV": 5.34, "gap_type": "indirect", "valence_top_at": "Γ", "conduction_bottom_at": "near k = (0.22, 0, 0.15)", "least_direct_gap_eV": 5.42, "least_direct_gap_at": "near k = (0.15, 0, 0.1)", "band_gap_with_spin_orbit_eV": 5.34}, "ground_state": {"method": "r²SCAN", "program": "dft", "energy_above_hull_meV_per_atom": 87, "band_gap_eV": 4.63, "magnetic_order": "none"}, "notes_on_the_results": {"notes": ["Spin–orbit coupling doesn't change the gap in r²SCAN on this structure, and so is taken not to change HSE06's."], "on_the_method": {"known_error": "In our tests on ten ionic halides to which it gave 4 to 6 eV, HSE06 was 1.1 to 2.6 eV narrower than the measured band gap."}}, "run_times": {"this_property": ["HSE06 single point with band energies (18 atoms, 16 k-points, bands at 4 k-points): 17 s on 16 vCPUs (AMD EPYC).", "r²SCAN+SOC single point with band energies (18 atoms, 3×3×3 k-mesh, with a search for the band edges over many further k-points): 12 s on 16 vCPUs (AMD EPYC).", "Together these used 7.7 vCPU-minutes.", "Of these, the runs added for a study of the band edges with spin–orbit coupling (methods run: r²SCAN+SOC) used 3.2 vCPU-minutes.", "A calculation may also rest on runs that weren't added for it."]}}